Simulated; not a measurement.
{"fragment": "CCO", "formula": "C2O", "face": "W(110)", "about": "Part of a network of reactions for the thermal atomic layer deposition of W on itself. The slab was cut from the crystal at rev-vdW-DF2's lattice (a = 3.172 Å), and is 6.7 Å thick, with its lowest 50% of atoms held. In rev-vdW-DF2's tests of this slab with Cl, CO and an adatom, a finer k-mesh than the energies' moved an energy of adsorption by up to 0.04 eV (2.1%), a wider cell (where the site was the same) by 0.010 eV (0.5%), and more held layers by 0.02 eV (0.8%), where the percentages are of those energies' mean size.", "method": "Plane-wave PAW DFT. rev-vdW-DF2 made the structures and vibrations, from starts that learned potentials proposed, and r²SCAN+rVV10, optB88-vdW and RPBE are single points on those structures. optB88-vdW is close kin to rev-vdW-DF2, so their agreement shows little, and RPBE has no dispersion, so it binds large fragments too weakly. A star marks what is adsorbed. Each fragment is alone in its cell on a clean face, where a film that grows is crowded and rough. Energies are electronic, with no zero-point energy unless they say so. The slab is W64, with its lowest 32 atoms held, in a cell of 1.14 nm² by 22.5 Å, with a dipole correction. Its k-mesh is 3×3 for structures and 3×3 for energies, which are extrapolated from a Gaussian smearing of 0.2 eV. Each energy had a search for lower electronic states. rev-vdW-DF2's also tested for a magnet, and the other methods have spin only where it found one. Free molecules and solids were relaxed in rev-vdW-DF2 too, in cells and meshes of their own, and each method has one cutoff for them and the slab. Atoms count as bonded within 1.22 times the sum of their covalent radii plus 0.1 Å, and hollows of different stacking aren't told apart. Wavenumbers are with the slab held still, so by the reduced mass the stretch of a bond to one of its atoms is too low, by up to about half where that atom is much the lighter.", "search": "The learned potential PET-MAD relaxed 112 starts, which were made by docking it at random sites. It then tried 64 changes to the lowest. Another learned potential relaxed 144 more starts. DFT relaxed 4 of the proposed structures.", "known_errors": ["Against 9 binding energies of H, O and small molecules on Ru, Rh and Ir, derived from measurements, the mean absolute error was 0.33 eV (29% of the mean size) in rev-vdW-DF2, 0.49 (43%) in r²SCAN+rVV10, 0.33 (29%) in optB88-vdW and 0.29 (25%) in RPBE. In rev-vdW-DF2, all of them were too strong. RPBE's error is mostly that of NH₃ and two alkanes, which it binds too weakly or not at all. In rev-vdW-DF2, 7 differences between them of over 0.2 eV (0.61 on average) were 25% off, and 100% had the right sign. So rev-vdW-DF2 missed our pass mark (0.2 eV and 25%, with differences under 50% off and 85% right in sign). Trends between faces are barely tested. No measured case had a halogen, a precursor or a large ligand, or was on Mo or a compound.", "No measured case had B, Si, P, a bare cluster or a C–C scission, and the error in an energy of formation grows with each atom.", "A random 75 early fragments were searched again, about three times as hard and from another seed. In rev-vdW-DF2 that found a state over 0.1 eV lower (3% of a mean formation energy) in 6 of them, by at most 0.8 eV. The larger ones among them had had about 50 to 65 starts on PET-MAD, where later ones have 112."], "first_starts_that_became_something_else_on_PET-MAD": {"C2* + O*": 2}, "formation_energy_eV": {"reaction": "2 CH4(g) + H2O(g) → CCO* + 5 H2(g)", "rev-vdW-DF2": 1.7, "r²SCAN+rVV10": 1.85, "optB88-vdW": 1.75, "RPBE": 2.53, "range": "0.83 eV, 42% of their mean size (0.15 eV without RPBE)", "signs": "agree"}, "in_rev-vdW-DF2": {"bonded": "C to 3 W (×2); O to 1 W", "bonds_to_the_slab_Å": {"C1–W(s)": [2.04, 2.27, 2.27], "C2–W(s)": [2.17, 2.33, 2.33], "O3–W(s)": [2.19]}, "own_bonds_Å": {"C1–C2": 1.38, "C2–O3": 1.29}, "bader_charge_e": -1.6, "bader_charges_e": {"C1": -0.76, "C2": 0.18, "O3": -1.02}, "work_function_eV": {"clean": 5.02, "with_it": 5.26}, "d_band_centre_of_the_bonded_atoms_when_clean_eV": 0.0, "largest_move_of_a_slab_atom_Å": 0.15, "wavenumbers_cm-1": "179 246 266 314 389 408 657 959 1494", "poses_and_their_eV_above_it_on_the_structures_mesh": [["C to 3 W (×2); O to 1 W", 0.0], ["C to 3 W", 0.23], ["C to 3 W; C to 2 W; O to 2 W", 0.53]], "structure_Å": "C1 0.00 0.00 1.40; C2 1.12 -0.80 1.52; O3 2.00 -1.42 2.24; W(s) 1.52 0.93 -0.01; W(s) -0.37 -1.74 -0.01; W(s) -1.29 0.91 0.11; W(s) 2.48 -1.75 0.12"}, "run_times": ["a search for a fragment's poses with the learned potential PET-MAD (67 atoms): 325 s on 16 vCPUs (Intel Xeon).", "relaxations with a learned potential, and not DFT (67 atoms): 7 s on one shared H100.", "rev-vdW-DF2 relaxation of a slab, 5 runs (64 to 67 atoms): 78 to 335 s each on 16 vCPUs (AMD EPYC, Intel Xeon).", "rev-vdW-DF2 single point on a slab, with a search for lower electronic states, 3 runs (64 to 67 atoms): 35 to 337 s each on 16 vCPUs (AMD EPYC).", "r²SCAN+rVV10 single point on a slab, with a search for lower electronic states, 2 runs (64 to 67 atoms): 196 to 201 s each on 16 vCPUs (Intel Xeon).", "optB88-vdW single point on a slab, with a search for lower electronic states, 2 runs (64 to 67 atoms): 71 to 75 s each on 16 vCPUs (AMD EPYC, Intel Xeon).", "RPBE single point on a slab, with a search for lower electronic states, 2 runs (64 to 67 atoms): 36 to 54 s each on 16 vCPUs (AMD EPYC, Intel Xeon).", "rev-vdW-DF2 force constants of an adsorbate by finite differences in the DFT code (67 atoms): 1,047 s on 16 vCPUs (Intel Xeon)."]}